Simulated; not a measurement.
{"formula": "FeF2", "space_group": "P4_2/mnm", "property": "phonon spectrum", "method": {"name": "harmonic phonons by finite displacements in r²SCAN+U", "program": "The DFT code for the forces and phonopy 4.13 for the interpolation, with our own scripts for the force constants and sums", "known_error": "In our tests of r²SCAN on magnetic insulators, mostly with a U, the highest optical frequency at Γ, without any longitudinal shift, was typically 1% from the measured one and at worst 35% (17 crystals), and the entropy, which lacks the spins' part, up to 22% too low (4)."}, "notes": ["The force constants are from frozen waves at 7 distinct wavevectors, on a superlattice that is at least 11 Å across.", "The LO–TO splitting is from Born charges and ε∞ found by perturbation theory with PBEsol+U, on the crystal as relaxed in PBEsol+U, with a U of 3.5 eV on Fe, so the longitudinal modes and the highest frequency are less sure than the rest.", "The optical frequencies at Γ are without the shift of the longitudinal modes.", "The sums over the modes are given whether or not the crystal survives to each temperature, and leave out anharmonicity, thermal expansion and the spins' part.", "An instability between the calculated wavevectors could be missed, as could a weak one to a uniform strain.", "The Debye temperature is that of a Debye spectrum with the same mean frequency, and can lie far from the usual one, which rests on the sound waves.", "The dispersion's lines are in the reciprocal axes of the conventional cell, and run from Γ up to the wave that doubles the primitive cell. A point with * is interpolated, which is least sure for the lowest branches, and can make a real mode imaginary. At ζ = 0 the longitudinal modes have their shift for that direction.", "The remaining notes are on the crystal's structure and ground state.", "In our tests on five chlorides and bromides, the gap in r²SCAN with a U was up to 1.5 eV too narrow. We have tested no fluoride, whose gap may be several eV too narrow.", "r²SCAN+U can choose the wrong magnetic order, or give one to a crystal that really has none."], "caution": "The crystal's structure or ground state is in some doubt; see the notes after the results.", "structure": {"cell": {"a": 4.705, "c": 3.322}, "sites": [["Fe", "2a", 0, 0, 0], ["F", "4f", 0.3006, 0.3006, 0]], "relaxed_in": "r²SCAN+U (U = 2.5 eV on Fe)", "starting_structure": "a measured one from the Crystallography Open Database"}, "values": {"has_imaginary_modes": false, "highest_frequency_cm-1": 533, "optical_frequencies_at_gamma_cm-1": [65, 136, 167, 167, 214, 260, 260, 266, 266, 307, 355, 355, 415, 415, 503], "highest_longitudinal_frequency_at_gamma_cm-1": 533, "frequencies_at_zone_boundary_cm-1": {"M": [70, 70, 101, 101, 142, 142, 167, 167, 261, 261, 312, 312, 330, 330, 412, 412, 471, 471], "A": [89, 89, 142, 142, 181, 181, 190, 190, 262, 262, 298, 298, 314, 314, 403, 403, 465, 465], "X": [93, 93, 107, 107, 161, 161, 192, 192, 247, 247, 263, 263, 331, 331, 381, 381, 522, 522], "R": [114, 114, 152, 152, 159, 159, 170, 170, 288, 288, 290, 290, 318, 318, 418, 418, 456, 456], "Z": [137, 137, 157, 157, 160, 160, 168, 168, 262, 262, 301, 301, 349, 349, 403, 403, 454, 454]}, "dispersion_cm-1": {"(ζ, 0, 0)": {"ζ = 0": [0, 0, 0, 65, 136, 167, 214, 215, 260, 260, 266, 266, 307, 355, 355, 415, 503, 533], "ζ = 1/8*": [25, 38, 48, 71, 132, 167, 211, 216, 259, 261, 261, 266, 310, 352, 358, 411, 506, 532], "ζ = 1/4*": [50, 73, 86, 93, 124, 169, 200, 218, 248, 257, 262, 264, 317, 346, 365, 402, 512, 529], "ζ = 3/8*": [73, 99, 100, 110, 131, 175, 184, 212, 241, 256, 259, 265, 324, 338, 373, 391, 517, 526], "ζ = 1/2": [93, 93, 107, 107, 161, 161, 192, 192, 247, 247, 263, 263, 331, 331, 381, 381, 522, 522]}, "(ζ, ζ, 0)": {"ζ = 0": [0, 0, 0, 65, 136, 167, 214, 215, 260, 260, 266, 266, 307, 355, 355, 415, 503, 533], "ζ = 1/8*": [24, 36, 77, 81, 130, 164, 208, 218, 247, 259, 261, 275, 313, 350, 361, 415, 501, 532], "ζ = 1/4*": [46, 68, 102, 116, 137, 156, 185, 194, 253, 260, 262, 291, 322, 340, 373, 414, 490, 521], "ζ = 3/8*": [63, 92, 105, 114, 127, 147, 163, 178, 262, 262, 293, 306, 328, 332, 393, 413, 477, 495], "ζ = 1/2": [70, 70, 101, 101, 142, 142, 167, 167, 261, 261, 312, 312, 330, 330, 412, 412, 471, 471]}, "(0, 0, ζ)": {"ζ = 0": [0, 0, 0, 65, 136, 167, 167, 214, 260, 260, 266, 266, 355, 355, 415, 415, 467, 503], "ζ = 1/8*": [37, 37, 77, 81, 158, 163, 163, 211, 253, 253, 271, 271, 354, 360, 413, 413, 462, 499], "ζ = 1/4*": [74, 74, 103, 156, 157, 157, 200, 208, 230, 230, 283, 283, 348, 371, 409, 409, 450, 489], "ζ = 3/8*": [111, 111, 132, 154, 154, 183, 197, 197, 219, 257, 295, 295, 338, 372, 405, 405, 443, 473], "ζ = 1/2": [137, 137, 157, 157, 160, 160, 168, 168, 262, 262, 301, 301, 349, 349, 403, 403, 454, 454]}}, "density_of_states": {"bin_width_cm-1": 40, "percent_of_modes": [0, 3, 11, 14, 14, 5, 12, 11, 8, 3, 8, 5, 5, 0]}, "mean_frequency_cm-1": 258, "mean_frequency_by_element_cm-1": {"Fe": 215, "F": 279}, "debye_temperature_of_the_mean_frequency_K": 495, "widest_gap_cm-1": 0, "zero_point_energy_meV_per_atom": 48.0, "vibrational_free_energy_meV_per_atom": {"50 K": 48, "100 K": 46, "200 K": 34, "298 K": 13, "600 K": -92, "1000 K": -288}, "vibrational_entropy_J_per_K_mol_atoms": {"50 K": 1.5, "100 K": 6.3, "200 K": 16.5, "298 K": 24.6, "600 K": 40.7, "1000 K": 53.1}, "isochoric_heat_capacity_J_per_K_mol_atoms": {"50 K": 3.8, "100 K": 10.6, "200 K": 18.5, "298 K": 21.5, "600 K": 24.0, "1000 K": 24.6}, "isochoric_specific_heat_at_298_K_J_per_g_K": 0.689, "mean_on_site_force_constant_N_per_m": {"Fe": 189, "F": 106}, "rms_displacement_along_one_axis_at_298_K_Å": {"Fe": 0.084, "F": 0.111}, "rms_displacement_along_one_axis_at_0_K_Å": {"Fe": 0.043, "F": 0.065}, "rms_displacement_by_axis_at_298_K_Å": {"Fe": {"c": 0.079, "perpendicular to c": 0.087}, "F": {"c": 0.095, "perpendicular to c": 0.119}}}, "measured": ["The measured heat capacity is 22.7 J/(K·mol of atoms), at 298 K (quoted by the CRC Handbook of Chemistry and Physics, 2000).", "The measured standard entropy is 29 J/(K·mol of atoms), at 298 K (quoted by the CRC Handbook of Chemistry and Physics, 2000).", "The measured highest Raman-active phonon that isn't an LO mode is 496 cm⁻¹, at room temperature, by Raman scattering, on a single crystal (Porto et al., Physical Review, 1967).", "A measured heat capacity is at constant pressure, and so tends to lie above one at constant volume. It also includes any share of the spins and of the conduction electrons.", "A measured entropy includes any share of the spins and of the conduction electrons, and what expansion adds, which a value at a fixed volume leaves out.", "A measured frequency includes anharmonicity, which a harmonic one leaves out, and a mode that the measurement doesn't see can lie higher.", "Measured: Debye temperature 298 K.", "Measured: heat capacity 68.12 J/(mol K) (rutile type, 298 K).", "Measured: highest zone-centre phonon 494 cm⁻¹ (Raman).", "Measured: standard entropy 87 J/(mol K) (298.15 K, evaluated compilation)."], "ground_state": {"method": "r²SCAN+U", "program": "dft", "energy_above_hull_meV_per_atom": 0, "magnetic_order": "antiferromagnetic"}, "notes_on_the_results": {"notes": ["The zone's boundary is listed only where a wave doubles the cell. The softest mode there has 79% of its kinetic energy on Fe and 21% on F, and moves the atoms mostly perpendicular to c. Fe moves furthest.", "The spectrum has no gap wider than 6 cm⁻¹.", "The forces are those of its calculated antiferromagnetic order at 0 K.", "The remaining notes are on the crystal's structure and ground state.", "Only estimates put some other structures of this formula higher, so one may still be lower. They rest partly on a stored DFT result in the DFT code's r²SCAN+U+rVV10, shifted by a fit to the scale of the DFT code's r²SCAN+U, and partly on a structure that a learned potential relaxed, and DFT didn't."]}, "run_times": {"this_property": ["r²SCAN+U single point, 5 runs (6 atoms, 256 k-points, spin-polarised): 15 to 68 s each on 4 vCPUs (AMD EPYC), summing to 4.0 min.", "r²SCAN+U single point, 18 runs (spin-polarised): from 16 s (12 atoms, 128 k-points) to 80 s (24 atoms, 64 k-points) on 16 vCPUs, summing to 11 min.", "PBEsol+U single point, 5 runs (6 atoms, spin-polarised): from 3 s (175 k-points) to 6 s (504 k-points) on 4 vCPUs (AMD EPYC), summing to 20 s.", "PBEsol+U search for the lowest filling of the orbitals, 2 runs (6 atoms, 45 k-points, spin-polarised, light settings): 2 to 4 s each on 4 vCPUs (AMD EPYC).", "PBEsol+U relaxation (6 atoms, 175 k-points, spin-polarised, 5 steps): 6 s on 4 vCPUs (AMD EPYC).", "PBEsol+U single point with band energies, 2 runs (6 atoms, 504 k-points, spin-polarised): 8 s (bands at 142 k-points) and 11 s (bands at 12 k-points) on 4 vCPUs (AMD EPYC).", "PBEsol+U DFPT permittivity and Born charges with their ground state (6 atoms, 200 k-points, 800-point k-mesh for the field's response in a reduced basis, 1,200-point k-mesh for the sum of the electric susceptibility, spin-polarised): 68 s on 16 vCPUs (AMD EPYC).", "phonopy, phonon spectrum and thermal properties from given force constants (6 atoms): 2 s on 4 vCPUs (AMD EPYC).", "phonopy, phonon density of states from given force constants (6 atoms): 2 s on 4 vCPUs (AMD EPYC).", "phonopy, phonon dispersion from given force constants (6 atoms): 1 s on 4 vCPUs (Intel Xeon).", "Together these used 3.5 vCPU-hours."]}}